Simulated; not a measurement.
{"formula": "MgNi4Sn6", "space_group": "I-42m", "property": "optical response and colour of a metal", "method": {"name": "r²SCAN", "program": "dft", "known_error": "In our tests on 21 metals, its reflectance near 633 nm missed the measured one by 4 percentage points in the median, but by 19 to 28 in copper, TiN and AuAl₂, and in an earlier test by 38 in VN."}, "notes": ["The spectrum is that of independent particles, without local fields or spin–orbit coupling. The free electrons' damping isn't calculated, but taken as 0.1 eV. The transitions between bands are smeared by 0.1 eV, and their lifetimes, which would smooth peaks and dips, are left out.", "A reflectance is a flat surface's at normal incidence, and the colour is that of its mirror reflection in daylight. They and ε are means over polarisations. The film is free-standing and has that mean ε, and the sunlight is AM1.5G. The sphere is far smaller than the wavelength, and a value for a range is a mean over photon energy. The dip is the lowest clear local minimum from 390 to 750 nm, and its place is only rough.", "The lowest plasmon is taken as the first energy at which ε₁ rises through zero with an ε₂ under 2, or under 5 if that zero is sharp. The strongest peak of energy loss can lie far higher. Over 8 eV ε₁ often grazes zero, so the plasmon can be many eV wide, and another zero could have counted. Its energy hasn't been tested against measurement.", "The remaining notes are on the crystal's structure and ground state.", "r²SCAN puts grey tin, the reference for Sn, about 0.1 eV per atom too far below white tin, the metal (against the real difference in Mehl et al., arXiv:2010.07168). So a metal's formation energy can be about 0.1 eV too high for each Sn atom, as our fit to measured intermetallics also finds, with a wide scatter. That changes its energy above the hull only where elemental Sn is a competing phase."], "structure": {"cell": {"a": 6.72, "c": 9.294}, "sites": [["Mg", "2a", 0, 0, 0], ["Ni", "8i", 0.1834, 0.1834, 0.433], ["Sn", "4c", 0, 0.5, 0], ["Sn", "8i", 0.1604, 0.1604, 0.7145]], "relaxed_in": "r²SCAN", "starting_structure": "a calculated one from the Open Quantum Materials Database"}, "values": {"unscreened_plasma_energy_of_free_electrons_eV": 3.97, "least_unscreened_plasma_energy_over_polarisations_eV": 3.34, "polarisation_of_plasmon_and_onset": "across c", "lowest_plasmon_eV": 14.3, "interband_onset_eV": null, "reflectance_percent": {"450 nm": 52, "550 nm": 55, "633 nm": 54, "650 nm": 54}, "permittivity_at_633_nm": {"ε1": 0.97, "ε2": 20}, "dip_in_reflectance": {"wavelength_nm": 480, "reflectance_percent": 51}, "interband_ε2": {"0.5 eV": 130, "0.75 eV": 77, "1 eV": 34, "1.25 eV": 19, "1.5 eV": 16, "2 eV": 20, "3 eV": 17, "5 eV": 8.4}, "colour_CIELAB": {"L*": 79, "a*": -1, "b*": 3, "C*": 3}, "sunlight_absorbed_by_an_opaque_piece_percent": 38, "daylight_through_a_10_nm_film_percent": 23, "width_of_hyperbolic_range_eV": 0.0, "absorption_of_a_small_sphere_in_water_um2_per_um3": {"400 to 700 nm": 14, "700 to 1350 nm": 5.9}, "mean_interband_ε2_from_800_to_2500_nm": 49}, "ground_state": {"method": "r²SCAN", "program": "dft", "energy_above_hull_meV_per_atom": 89, "magnetic_order": "none"}, "notes_on_the_results": {"notes": ["The free electrons' plasma energy is 3.97 eV (4.2 across c and 3.3 along c). The plasmon is given for light polarised across c, where the crystal conducts best. That polarisation's ε₁ first rises through zero at 2.59 eV, but with an ε₂ of 16 that is too damped to count as a plasmon. The lowest zero that is sharp, or has little loss, is the plasmon at 14.30 eV.", "Up to 8 eV, the mean ε₂ of the transitions between bands has a local peak of 20 at 2.1 eV. For light polarised across c, the ε₂ of the transitions between bands is already over 1 at 0.3 eV, the lowest energy that is looked at, so no onset is given. A clear window, in which it stays under 1 just above the plasmon, is looked for only where the plasmon lies under 5 eV.", "At 633 nm, by axis, ε is −3.1 + 20i across c and 9.1 + 20i along c. Depending on the polarisation, it reflects 57% across c and 49% along c, a contrast of 8 points.", "The absorption of a small sphere of it in water has no strong, clear peak between 0.5 and 5 eV, but rises to 58 μm² per μm³ by 5 eV. The sphere's plasmon needs ε₁ near −3.5 and a small ε₂.", "From 1.51 eV to 2.59 eV, ε₁ is negative for one polarisation and positive for another, and that is the widest of several such stretches. But to count as hyperbolic it has to be larger in size than ε₂ in both, and no such range is 0.05 eV wide. Within that stretch it comes nearest at 1.62 eV, where ε is −6.0 + 18i across c and 4.5 + 14i along c."]}, "run_times": {"this_property": ["r²SCAN single point with independent-particle optics (11 atoms, 7×7×7 k-mesh, 165 bands, k·p interpolation between the k-points): 2.2 min on 4 vCPUs (AMD EPYC)."]}}